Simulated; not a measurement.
{"formula": "Cs2GdScS4", "space_group": "P-3m1", "property": "relaxed structure and formation energy", "method": {"name": "r²SCAN+rVV10", "program": "dft"}, "notes": ["A learned potential took the relaxation's first steps, and DFT finished it. No distortion of lower symmetry was looked for, except any that an order of spins or orbitals brings, so the crystal may be unstable against one.", "The hull is built from a list of measured and predicted phases of these elements, in the same method. Most of those were relaxed by a learned potential and then loosely by DFT, which in a few left the potential's cell as it was.", "In our tests the cohesive energies of 22 transition metals missed by 0.4 eV per atom on average, and a compound carries its elements' errors in proportion.", "A label such as S1 counts that element's sites, in the structure's order.", "Our list of phases has no other structure of this formula, so none was compared.", "Its gap is called direct or indirect in the zone of the magnetic cell, which is twice as large as the crystal's primitive cell and folds its bands.", "The gap in r²SCAN+rVV10 is typically 20 to 30% too narrow, by our tests.", "r²SCAN+rVV10 can choose the wrong magnetic order, or give one to a crystal that really has none."], "structure": {"cell": {"a": 3.981, "c": 15.936}, "sites": [["Cs", "2d", "1/3", "2/3", 0.2559], ["Gd", "1a", 0, 0, 0], ["Sc", "1b", 0, 0, 0.5], ["S", "2d", "1/3", "2/3", 0.584], ["S", "2d", "1/3", "2/3", 0.9039]], "relaxed_in": "r²SCAN+rVV10", "before_relaxation": {"source": "a calculated one from the Open Quantum Materials Database", "space_group": "P-3m1", "cell": {"a": 4.023, "c": 15.965}, "sites": [["Cs", "2d", "1/3", "2/3", 0.2557], ["Gd", "1a", 0, 0, 0], ["Sc", "1b", 0, 0, 0.5], ["S", "2d", "1/3", "2/3", 0.5835], ["S", "2d", "1/3", "2/3", 0.9045]]}}, "values": {"formation_energy_eV_per_atom": -2.06, "energy_above_hull_meV_per_atom": 17, "cohesive_energy_eV_per_atom": 4.86, "band_gap_eV": 2.23, "gap_is_direct": true, "least_direct_gap_eV": 2.23, "density_g_per_cm3": 4.53, "volume_Å3_per_atom": 27.34, "magnetic_order": "antiferromagnetic", "kind_of_order_is_decided_in_this_method": true, "net_moment_μB_per_formula_unit": 0.0, "dimensions_of_bonding": 3, "is_polar": false, "nearest_neighbours_Å": {"Sc–S": 2.66, "Gd–S": 2.76, "Cs–S": 3.43}, "neighbours": {"Cs": "6 S at 3.43 Å [distorted CsS₆ trigonal prism]", "Gd": "6 S at 2.76 Å [GdS₆ octahedron]", "Sc": "6 S at 2.66 Å [ScS₆ octahedron, angles 83 to 97°]", "S1": "3 Sc at 2.66 Å and 3 Cs at 3.43 Å", "S2": "3 Gd at 2.76 Å and 3 Cs at 3.43 Å"}, "shortest_distances_of_other_pairs_Å": {"Cs–Cs": 3.98, "Gd–Gd": 3.98, "Sc–Sc": 3.98}, "lowest_mixture_of_other_formulas": [{"formula": "CsScS2", "space_group": "P6_3/mmc", "share_of_atoms": 0.5, "formation_energy_eV_per_atom": -2.014, "structure_is_by_analogy": true}, {"formula": "CsGdS2", "space_group": "P6_3/mmc", "share_of_atoms": 0.5, "formation_energy_eV_per_atom": -2.139}], "energy_above_that_mixture_meV_per_atom": 17}, "notes_on_the_results": {"notes": ["Through its 6 S, Gd shares edges with 6 Gd. Through its 6 S, Sc shares edges with 6 Sc. That count leaves out Cs.", "The formation energy is relative to bcc Cs, ferromagnetic hcp Gd, hcp Sc (ferromagnetic in r²SCAN+rVV10, unlike the real metal; the moments lower that metal by about 40 meV per Sc atom) and orthorhombic S₈."], "on_the_method": {"known_error": "On compounds with a large volume per atom in our tests, it missed measured formation enthalpies by 0.06 eV per atom and volumes by 1.7% on average. Its competing phases and elements may have used any of our builds. Put on one zero, their energies agreed within 0.13 meV per atom in nine of ten, but about one magnetic run in fifty ended in another state."}}, "run_times": {"relaxation_and_ground_state": ["The learned potential PET-OMat, first guess at the structure, which DFT may not use (8 atoms): 10 s on 4 vCPUs (Intel Xeon).", "r²SCAN+rVV10 single point, 8 runs (spin-polarised): from 6 s (8 atoms, 50 k-points, light settings) to 16 s (16 atoms, 18 k-points, light settings) on 4 vCPUs (AMD EPYC), summing to 82 s.", "r²SCAN+rVV10 single point, 4 runs (spin-polarised): from 4 s (8 atoms, 300 k-points) to 30 s (16 atoms, 150 k-points) on 16 vCPUs, summing to 50 s.", "r²SCAN+rVV10 relaxation (8 atoms, 72 k-points, spin-polarised, 4 steps): 9 s on 16 vCPUs (Intel Xeon).", "r²SCAN+rVV10 single point with band energies, 2 runs (16 atoms, 150 k-points, spin-polarised): 14 s (bands at 21 k-points) and 28 s (bands at 68 k-points) on 16 vCPUs (AMD EPYC).", "Together these used 33 vCPU-minutes."]}}